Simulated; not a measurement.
{"formula": "TiCoIr2", "space_group": "P4/mmm", "property": "electric field gradients and quadrupole couplings", "method": {"name": "r²SCAN", "program": "dft", "known_error": "These runs use the DFT code's usual PAW data, as the ground state did."}, "notes": ["The gradients are for atoms at rest. Vzz is the tensor's principal value of largest size. A coupling is the size of eQVzz/h, for the isotope's tabulated quadrupole moment Q (Stone, IAEA, INDC(NDS)-0833, 2021).", "Spin–orbit coupling is left out, which can move the gradients at and beside Ir. In our tests it moved some heavy elements' by next to nothing, and Bi's in Bi₂Se₃ by over half.", "The gradients are those of the magnetic state, whose order, uneven filling of the orbitals or slight distortion can give a site a gradient or an asymmetry that the structure's symmetry forbids. Where it makes a site's atoms differ, the largest is given. An NQR line leaves out the hyperfine field of that order, which would split it.", "The remaining notes are on the crystal's structure and ground state.", "r²SCAN puts the magnetic metals Cr, Fe and Co too low in energy beside many of their compounds, so one that has been made can seem unstable, most of all where that element is among its competing phases.", "r²SCAN can give a metal moments that are too large, or that the real one lacks, and can choose the wrong order."], "caution": "Some of these results are doubtful; see the notes after them.", "values": {"sites": {"Ti": {"Vzz_1e21_V_per_m2": -1.27, "asymmetry": 0.0, "isotope": "49Ti", "quadrupole_coupling_size_MHz": 7.59, "highest_NQR_line_MHz": 1.63}, "Co": {"Vzz_1e21_V_per_m2": -3.14, "asymmetry": 0.0, "isotope": "59Co", "quadrupole_coupling_size_MHz": 31.9, "highest_NQR_line_MHz": 6.84}, "Ir": {"Vzz_1e21_V_per_m2": 14.8, "asymmetry": 0.57, "Vzz_axis": "along c", "isotope": "191Ir", "quadrupole_coupling_size_MHz": 291, "highest_NQR_line_MHz": 153}}}, "structure": {"cell": {"a": 3.857, "c": 3.638}, "sites": [["Ti", "1a", 0, 0, 0], ["Co", "1c", 0.5, 0.5, 0], ["Ir", "2e", 0, 0.5, 0.5]], "relaxed_in": "r²SCAN", "starting_structure": "a calculated one from the Alexandria database"}, "ground_state": {"method": "r²SCAN", "program": "dft", "energy_above_hull_meV_per_atom": 38, "magnetic_order": "antiferromagnetic"}, "notes_on_the_results": {"notes": ["By Löwdin's projections in the DFT code, Ir's d orbitals hold 8.00 electrons, and dxy + dx²−y² − (dxz + dyz)/2 − dz² is −0.10, with z along the axis of Vzz. These counts move charge from anions to cations, so they compare only between sites with like neighbours, and to about 0.03 electron. A positive imbalance makes Vzz more positive, but uneven p orbitals, which aren't counted, often outweigh it.", "The gradient at Ir is less sure than the known error says.", "At Ti and Co, a coarser mesh of k-points may change the gradient by up to a quarter, or by 0.04 × 10²¹ V/m² where it is small."]}, "run_times": {"this_property": ["r²SCAN single point with electric field gradients (8 atoms, 3,564 k-points, spin-polarised): 40 s on 16 vCPUs (Intel Xeon).", "r²SCAN single point with electric field gradients on a coarser k-mesh as a check (8 atoms, 1,764 k-points, spin-polarised): 2.3 min on 4 vCPUs (Intel Xeon).", "r²SCAN single point (8 atoms, 784 k-points, spin-polarised): 32 s on 4 vCPUs (AMD EPYC).", "Together these used 22 vCPU-minutes."]}}